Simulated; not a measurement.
{"formula": "CoNi4", "space_group": "I4/m", "property": "magnetic moments under pressure", "method": {"name": "r²SCAN, from cells of slightly less and more volume with the shape and atoms relaxed, at 0 K", "program": "dft", "known_error": "In our tests of r²SCAN on three strongly magnetic metals, the net moment's fall with pressure was within 12% of the measured one in two of them, but three times too small in YFe₂, and in 29 crystals whose d ln m/d ln V was 1 or more, another meta-GGA found no magnetic order in half, and typically differed by a factor of two in the rest."}, "notes": ["The remaining notes are on the crystal's structure and ground state.", "r²SCAN puts the magnetic metals Cr, Fe and Co too low in energy beside many of their compounds, so one that has been made can seem unstable, most of all where that element is among its competing phases.", "r²SCAN can give a metal moments that are too large, or that the real one lacks, and can choose the wrong order."], "structure": {"cell": {"a": 5.496, "c": 3.491}, "sites": [["Co", "2a", 0, 0, 0], ["Ni", "8h", 0.2009, 0.3977, 0]], "relaxed_in": "r²SCAN", "starting_structure": "a calculated one from the Alexandria database"}, "values": {"log_moment_slope_with_log_volume": 0.74, "hydrostatic_bulk_modulus_GPa": 216}, "ground_state": {"method": "r²SCAN", "program": "dft", "energy_above_hull_meV_per_atom": 18, "magnetic_order": "ferromagnetic"}, "notes_on_the_results": {"notes": ["With 2% less and more volume (steps of 0.02 in ln V), and the shape and atoms relaxed, in the same magnetic order, the pressure changes by +4.54 and −4.12 GPa, which is a bulk modulus of 216 GPa. Each 1% of volume changes a by 0.29% and c by 0.43%.", "The integral of the spin density's size, which is 1.15 μB per atom, changes by −1.48% when squeezed and by +1.47% when stretched, so d ln m/d ln V is 0.74. The net moment changes by −0.066 and +0.065 μB per formula unit."]}, "run_times": {"this_property": ["r²SCAN relaxation in a fixed cell, 7 runs (5 atoms, 2,048 k-points, spin-polarised, 3 steps): 18 to 24 s each on 16 vCPUs (AMD EPYC), summing to 2.5 min."]}}